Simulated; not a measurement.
{"property": "migration barrier of a dopant or an impurity", "host": "ZnTe", "host_structure": "zinc-blende", "guest": "H", "defect": "interstitial H", "charge": -1, "unpaired_electrons": 0, "choice_of_charge": "A rough first look in r²SCAN tried the charges +1 and −1. This one was taken as the lowest of those over part of the gap. It needn't be the stable one at a given Fermi level.", "definition": "The highest point of the lowest path that was found on which the guest can travel without end in at least one direction, counted from the defect's lowest form (a form is a relaxed local minimum), at a fixed charge and spin. As for diffusion in equilibrium, the path needn't pass through that form, though a guest that starts there has to get out of it first. The guest may take a host atom's site while that atom stays beside it (within 3.3 Å for the lowest form, unless the path has a lower one, and about 4.7 Å on the way, or 0.3 Å more in the larger cell). It leaves out the energy to form the defect, and any trapping at others.", "method": "Plane-wave PAW DFT in our DFT code, on the host's r²SCAN lattice, with the supercell fixed and all atoms free. Forms were relaxed from many starts and joined by climbing-image elastic bands, in r²SCAN at 420 eV, in 64 sites with 2×2×2 k-points. The search then went on from its low forms and hops in 128 sites with one mean-value k-point. In all it took 69 relaxations and 41 bands in r²SCAN. r²SCAN's barrier is from single points on the deciding structures, at 520 eV with 2×2×2 k-points. HSE06's adds to each of those the change from r²SCAN to HSE06 in the 64-site cell, where both relaxed the forms and the bands. HSE06 had no search of its own. The barrier has no spin polarisation. Single points at 420 eV, with the searches' k-points, then tested the lowest form and the highest saddle against r²SCAN's triplet and, if that lay under 2.5 eV above, against a start with opposite spins. Warnings about magnetism can come from those. A charged cell has a uniform background, and no correction, which would nearly cancel in a barrier. There is no zero-point, thermal, spin–orbit or added dispersion term.", "known_errors": "Against measured barriers of interstitials, r²SCAN missed 13 in covalent semiconductors, mostly silicon, by 0.11 eV on average (at worst 0.75 too low); 5 of H, Li and He in TiO₂, SnO₂ and In₂O₃ by 0.42 eV on average (at worst 1.15 too low); and 10 loosely measured ones, most in nitrides, by 0.43 eV on average (at worst 1.15 too low). HSE06 did about as well. None was of a halogen or in HfO₂, ZrO₂ or Al₂O₃, and a measured barrier can include trapping or be along a harder direction. The search can miss a lower form or path. A second one, with other random starts and twice the effort, moved 3 of 97 barriers by over 0.1 eV. VASP, on the same structures, came within 0.02 eV of 18 r²SCAN barriers of closed-shell defects in hosts with a gap, on average, and 0.11 at worst.", "migration_barrier_eV": {"r2SCAN": 1.05, "HSE06": 1.0}, "r2SCAN_barrier_is_for_travel": "in all three dimensions", "directions": {"about": "These are r²SCAN's as relaxed, and those by extent count from form A. Directions and planes are in the conventional cell, and stand for their equivalents, which together may span more dimensions than one path does. All but the lowest had a lighter search, and so are upper bounds.", "r2SCAN_barriers_by_extent_of_travel_eV": {"in all three dimensions": 1.05}}, "path": {"about": "Structures and energies here are r²SCAN's as relaxed, before the final single points, and energies count from form A. A letter stands for all of a form's copies by symmetry, and a hop may be taken either way. Up to five of the lowest forms are listed, with those on the path. Other atoms than those named may lie well off their sites.", "forms": {"A": {"r2SCAN_energy_eV": 0.0, "is": "H between the sites. Nearest to the guest are 2 Zn at 1.70 to 1.73 Å."}, "B": {"r2SCAN_energy_eV": 0.07, "is": "H between the sites. Nearest to the guest are 1 Zn at 1.59 Å."}, "C": {"r2SCAN_energy_eV": 1.38, "is": "H between the sites. Nearest to the guest are 2 Te at 2.39 to 2.42 Å, 2 Te at 2.75 Å and 1 Zn at 2.91 Å."}}, "hops": [{"hop": 1, "between": ["B", "A"], "largest_moves": "H by 4.4 Å and Zn by 1.7 Å", "r2SCAN_energies_along_it_eV": [0.07, 0.21, 0.63, 0.97, 1.05, 0.94, 0.67, 0.32, 0.1, 0.05, 0.0], "is_the_highest": true}, {"hop": 2, "between": ["B", "A"], "largest_moves": "Zn by 0.7 Å", "r2SCAN_energies_along_it_eV": [0.07, 0.07, 0.03, 0.0, 0.0]}], "a_sequence_of_hops_that_repeats": [1, 2], "at_the_highest_saddle": "Nearest to the guest are 1 Zn at 1.60 Å."}, "r2SCAN_as_relaxed_by_sites_in_the_supercell_eV": {"64": 1.08, "128": 1.05, "64, for the larger cell's form and saddle": 1.08}, "structures": {"about": "The cells are the host's r²SCAN ones. The atoms are those within 4.5 Å of the guest, in Å from it, as r²SCAN relaxed them. The saddle needn't lie beside the lowest form.", "space_group": "F-43m (216)", "conventional_cell_ang": [[6.114, 0.0, 0.0], [0.0, 6.114, 0.0], [0.0, 0.0, 6.114]], "supercell_ang": [[0.0, 12.227, 12.227], [12.227, 0.0, 12.227], [12.227, 12.227, 0.0]], "lowest_form": ["H 0.00 0.00 0.00", "Zn -1.01 -0.91 -1.02", "Zn 1.02 -0.96 1.00", "Zn -1.60 1.69 1.55", "Zn 1.57 1.68 -1.62", "Te -0.08 0.17 3.10", "Te 3.12 0.16 -0.10", "Te -0.02 3.15 -0.04", "Te -3.15 0.17 0.03", "Te -0.02 -3.15 -0.05", "Te 0.05 0.16 -3.17"], "highest_saddle": ["H 0.00 0.00 0.00", "Zn 0.03 1.60 -0.04", "Te 1.89 0.77 1.78", "Te -1.79 0.76 -1.90", "Te -1.45 -2.23 1.44", "Te 1.53 -2.22 -1.54", "Zn 0.17 -0.78 3.00", "Zn -3.01 -0.79 -0.18", "Zn 3.12 -0.78 0.07", "Zn -0.07 -0.79 -3.13", "Zn 0.05 -3.82 -0.05", "Te -1.40 3.54 1.40", "Te 1.48 3.53 -1.48"]}, "warnings_in_any_run_including_those_set_aside": {"cutoff_below_recommended": "The cutoff of 420 eV is below the recommended 500 eV.", "barrier_in_doubt": "The path is highest at an end point, so it has no barrier, to the accuracy of force_tolerance.", "neb_end_point": "The last end point is roughly 0.005 eV above its minimum, with a residual force of 0.0436 eV/Å, so the barrier from this end point is underestimated.", "lost_moment": "An atom or the cell lost its initial magnetic moment."}, "run_times": ["a first look at one charge, with several r²SCAN relaxations side by side, in our DFT code (65 atoms): 1,001 s on 16 vCPUs (AMD EPYC).", "a stretch of the search, which is many r²SCAN relaxations and elastic bands, in our DFT code, 5 runs (65 to 129 atoms): 887 to 6,367 s each on 16 vCPUs (AMD EPYC).", "r²SCAN single point, in our DFT code, 2 runs (65 atoms): 92 to 100 s each on 16 vCPUs (AMD EPYC).", "r²SCAN single point, at the higher cutoff and on the finer mesh, in our DFT code, 4 runs (129 atoms): 207 to 272 s each on 16 vCPUs (AMD EPYC).", "relaxations in r²SCAN and then in HSE06, in our DFT code, 2 runs (65 atoms): 415 to 683 s each on 16 vCPUs (AMD EPYC).", "elastic bands in r²SCAN and then in HSE06, with their ends' relaxations, in our DFT code, 2 runs (65 atoms): 1,180 to 1,627 s each on 32 vCPUs (AMD EPYC).", "HSE06 single point, in our DFT code (65 atoms): 326 s on 16 vCPUs (AMD EPYC).", "r²SCAN single points that test a closed shell against spin-polarised states, in our DFT code (129 atoms): 494 s on 16 vCPUs (AMD EPYC).", "r²SCAN and HSE06 single points that test a closed shell against spin-polarised states, in our DFT code, 2 runs (65 atoms): 1,877 to 2,243 s each on 16 vCPUs (AMD EPYC)."]}